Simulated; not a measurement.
{"formula": "CaAgSn2", "space_group": "P4/mmm", "property": "relaxed structure and formation energy", "method": {"name": "r²SCAN", "program": "dft", "known_error": "On alloys and other crystals with few anions or none in our tests, it missed measured formation enthalpies by 0.05 eV per atom and volumes by 1.5% on average. Its competing phases and elements may have used any of our builds. Put on one zero, their energies agreed within 0.13 meV per atom in nine of ten, but about one magnetic run in fifty ended in another state."}, "notes": ["A learned potential took the relaxation's first steps, and DFT finished it. No distortion of lower symmetry was looked for, except any that an order of spins or orbitals brings, so the crystal may be unstable against one.", "The values with spin–orbit coupling rest on a further run, with no atom moved. All the others leave it out.", "The hull is built from a list of measured and predicted phases of these elements, in the same method. Most of those were relaxed by a learned potential and then loosely by DFT, which in a few left the potential's cell as it was.", "In our tests the cohesive energies of 22 transition metals missed by 0.4 eV per atom on average, and a compound carries its elements' errors in proportion.", "The states at the Fermi level are averaged over about 0.1 eV.", "The formation energy is relative to fcc Ca, fcc Ag and grey Sn.", "r²SCAN puts grey tin, the reference for Sn, about 0.1 eV per atom too far below white tin, the metal (against the real difference in Mehl et al., arXiv:2010.07168). So a metal's formation energy can be about 0.1 eV too high for each Sn atom, as our fit to measured intermetallics also finds, with a wide scatter. That changes its energy above the hull only where elemental Sn is a competing phase."], "values": {"formation_energy_eV_per_atom": -0.31, "energy_above_hull_meV_per_atom": 114, "cohesive_energy_eV_per_atom": 3.18, "band_gap_eV": 0.0, "states_at_fermi_level_per_eV_per_atom": 0.4, "unenhanced_sommerfeld_coefficient_mJ_per_K2_per_mol_of_atoms": 0.94, "density_g_per_cm3": 6.64, "volume_Å3_per_atom": 24.08, "magnetic_order": "none", "formation_energy_with_spin_orbit_eV_per_atom": -0.308, "band_gap_with_spin_orbit_eV": 0.0, "states_at_fermi_level_with_spin_orbit_per_eV_per_atom": 0.4, "dimensions_of_bonding": 3, "is_polar": false, "nearest_neighbours_Å": {"Ag–Sn": 3.23, "Ca–Sn": 3.23}, "neighbours": {"Ca": "8 Sn at 3.23 Å and 4 Ag at 3.26 Å [cuboctahedron]", "Ag": "8 Sn at 3.23 Å and 4 Ca at 3.26 Å", "Sn": "4 Ca at 3.23 Å, 4 Ag at 3.23 Å and 4 Sn at 3.26 Å [cuboctahedron]"}, "lowest_mixture_of_other_formulas": [{"formula": "CaAgSn", "space_group": "Imm2", "share_of_atoms": 0.75, "formation_energy_eV_per_atom": -0.566, "structure_is_by_analogy": true}, {"formula": "Sn", "share_of_atoms": 0.25}], "energy_above_that_mixture_meV_per_atom": 114}, "structure": {"cell": {"a": 4.612, "c": 4.528}, "sites": [["Ca", "1a", 0, 0, 0], ["Ag", "1c", 0.5, 0.5, 0], ["Sn", "2e", 0, 0.5, 0.5]], "relaxed_in": "r²SCAN", "before_relaxation": {"source": "a calculated one from the Alexandria database", "space_group": "P4/mmm", "cell": {"a": 4.646, "c": 4.544}, "sites": [["Ca", "1a", 0, 0, 0], ["Ag", "1c", 0.5, 0.5, 0], ["Sn", "2e", 0, 0.5, 0.5]]}}, "notes_on_the_results": {"notes": ["Another structure of this formula, one from Alexandria in space group I4/mmm, lies 37 meV per atom below the crystal. That structure has a formation energy of −0.347 eV per atom and 24.2 Å³ per atom, and is listed with 8 atoms in its primitive cell. On its own mesh of k-points, that structure's gap is zero in r²SCAN.", "No moments survive from a start with parallel spins."]}, "run_times": {"relaxation_and_ground_state": ["The learned potential PET-MAD, first guess at the structure, which DFT may not use (4 atoms): 13 s on 4 vCPUs (AMD EPYC).", "r²SCAN single point, 3 runs (4 atoms): from 6 s (320 k-points, light settings) to 9 s (320 k-points, spin-polarised, light settings) on 4 vCPUs (Intel Xeon), summing to 23 s.", "r²SCAN relaxation (4 atoms, 392 k-points, 4 steps): 19 s on 4 vCPUs (Intel Xeon).", "r²SCAN relaxation (4 atoms, 2,178 k-points, 4 steps): 12 s on 16 vCPUs (Intel Xeon).", "r²SCAN single point with band energies (4 atoms, 432 k-points, bands at 210 k-points): 17 s on 4 vCPUs (Intel Xeon).", "r²SCAN single point with density of states (4 atoms, 1,458 k-points): 20 s on 4 vCPUs (Intel Xeon).", "r²SCAN+SOC single point with density of states (4 atoms, 1,458 k-points): 18 s on 16 vCPUs (Intel Xeon).", "Together these used 14 vCPU-minutes."]}}